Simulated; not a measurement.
{"formula": "Lu2ZrO5", "space_group": "Cmcm", "property": "Seebeck coefficient against doping and temperature", "of": {"carriers": "electrons"}, "method": {"name": "Boltzmann equation at a constant relaxation time, on HSE06's bands with spin–orbit coupling, as our own script fitted them to its levels and r²SCAN's", "program": "The DFT code and BoltzTraP2 26.3.1", "known_error": "In our only tests with gaps over 1 eV in r²SCAN, on three oxides and TiCoSb, whose gaps reach 2.2 eV, it fell short of all 14 measured coefficients, typically by a third."}, "notes": ["BoltzTraP2 interpolated the bands from 177 k-points that symmetry leaves distinct, and misses further points near the edges by about 2 meV.", "Each mass is that of one parabolic band with as many electrons and the same conductivity or Seebeck coefficient.", "The values without an axis are for grains of all orientations side by side.", "While one sign of carrier conducts, the coefficient depends on how the relaxation time changes with energy, and not on its length. The second set of values has scattering in proportion to the density of states, which in doped crystals missed measurements by more, nearly always falling short, and sometimes had the wrong sign.", "Doping only moves the Fermi level in the static crystal's bands, which is crude at 10²¹ per cm³. Phonon drag and polarons are left out, and whether the crystal can be so doped or so heated isn't calculated.", "The remaining notes are on the crystal's structure and ground state.", "The gap in r²SCAN is typically 20 to 30% too narrow, by our tests."], "caution": "Some of these results are doubtful; see the notes after them.", "values": {"net_doping_per_cm3": [1e+18, 1e+19, 1e+20, 1e+21], "seebeck_coefficient_microvolt_per_K": {"300 K": [-401, -211, -67, -32], "600 K": [-492, -297, -125, -63], "900 K": [-556, -359, -181, -94]}, "seebeck_coefficient_with_scattering_by_density_of_states_microvolt_per_K": {"300 K": [-351, -167, -41, 99], "600 K": [-441, -248, -83, 69], "900 K": [-495, -299, -118, 34]}, "seebeck_coefficient_by_axis_microvolt_per_K": {"a": {"300 K": [-401, -211, -66, -55], "600 K": [-493, -298, -128, -102], "900 K": [-566, -371, -198, -138]}, "b": {"300 K": [-401, -211, -66, -16], "600 K": [-491, -296, -123, -37], "900 K": [-550, -354, -172, -62]}, "c": {"300 K": [-401, -210, -67, -20], "600 K": [-492, -296, -124, -36], "900 K": [-550, -354, -172, -62]}}, "conductivity_over_relaxation_time_1e18_per_ohm_m_s": {"300 K": [0.057, 0.56, 5.4, 30], "600 K": [0.055, 0.54, 5.2, 28], "900 K": [0.05, 0.49, 4.6, 24]}, "conductivity_over_relaxation_time_by_axis_1e18_per_ohm_m_s": {"a": {"300 K": [0.055, 0.54, 5.2, 36], "600 K": [0.053, 0.52, 5.0, 34], "900 K": [0.049, 0.48, 4.6, 31]}, "b": {"300 K": [0.061, 0.6, 5.7, 29], "600 K": [0.059, 0.58, 5.5, 26], "900 K": [0.052, 0.52, 4.8, 22]}, "c": {"300 K": [0.055, 0.55, 5.2, 26], "600 K": [0.053, 0.53, 5.0, 23], "900 K": [0.047, 0.47, 4.3, 20]}}, "fermi_level_above_the_conduction_band_bottom_eV": {"300 K": [-0.05, 0.01, 0.15, 0.48], "600 K": [-0.17, -0.04, 0.14, 0.44], "900 K": [-0.3, -0.12, 0.1, 0.39]}, "conductivity_mass_in_electron_masses": {"300 K": [0.5, 0.5, 0.53, 0.94], "600 K": [0.52, 0.52, 0.54, 1.0], "900 K": [0.57, 0.57, 0.62, 1.2]}, "seebeck_mass_in_electron_masses": {"300 K": [0.49, 0.49, 0.49, 1.1], "600 K": [0.49, 0.5, 0.51, 1.1], "900 K": [0.54, 0.54, 0.58, 1.1]}, "highest_power_factor_over_relaxation_time_1e10_W_per_m_K2_s": {"300 K": 3.1, "600 K": 11, "900 K": 22}, "doping_at_that_power_factor_per_cm3": {"300 K": 1e+21, "600 K": 1e+21, "900 K": 1e+21}, "seebeck_coefficient_at_that_power_factor_microvolt_per_K": {"300 K": -32, "600 K": -63, "900 K": -94}, "with_a_coefficient_of_at_least_100_microvolt_per_K": {"highest_power_factor_over_relaxation_time_1e10_W_per_m_K2_s": {"300 K": 2.9, "600 K": 8.1, "900 K": 20}, "doping_at_that_power_factor_per_cm3": {"300 K": 3e+19, "600 K": 1e+20, "900 K": 7e+20}, "seebeck_coefficient_at_that_power_factor_microvolt_per_K": {"300 K": -130, "600 K": -125, "900 K": -100}}, "gap_of_these_bands_eV": 5.78}, "structure": {"cell": {"a": 4.059, "b": 10.937, "c": 10.772}, "sites": [["Lu", "8f", 0, 0.1397, 0.0641], ["Zr", "4c", 0, 0.8201, 0.25], ["O", "4c", 0, 0.2556, 0.25], ["O", "8f", 0, 0.0481, 0.6182], ["O", "8f", 0, 0.2948, 0.5828]], "relaxed_in": "r²SCAN", "starting_structure": "a calculated one, made by putting other elements into a structure from the Materials Project or the Crystallography Open Database and relaxing it with the learned potential PET-OMat"}, "ground_state": {"method": "r²SCAN", "program": "dft", "energy_above_hull_meV_per_atom": 37, "magnetic_order": "none"}, "notes_on_the_results": {"notes": ["The bands are r²SCAN's, corrected by a fit to HSE06's own levels at 53 k-points. Near the edges the fit misses a point that is left out of it by about 17 meV, on average.", "The bands have a gap of 5.78 eV, against a gap of 4.41 eV in r²SCAN with spin–orbit coupling.", "Within 0.3 eV of their bottom, the conduction bands have minima at Γ (one valley). Near the valence band's top the fit misses one of HSE06's own levels by 62 meV.", "The highest power factor is sought among the dopings of 10¹⁷ to 10²¹ per cm³ that give the coefficient the carriers' own sign, and leave the Fermi level within 0.5 eV of the gap. At 300, 600 and 900 K it is still rising at one of those limits. At 300, 600 and 900 K its coefficient is under 100 μV/K in size, so the carriers' own conduction of heat would leave a poor thermoelectric."]}, "run_times": {"this_property": ["r²SCAN+SOC single point with band energies, 6 runs (16 atoms, 48 k-points): from 15 s (bands at 11 k-points) to 34 s (bands at 58 k-points) on 16 vCPUs (AMD EPYC), summing to 2.6 min.", "Gaussian-process model of a hybrid's correction to the bands, 4 runs: 2 to 4 s each on 4 vCPUs (AMD EPYC), summing to 10 s.", "HSE06+SOC single point with band energies, 6 runs (16 atoms, 24 k-points, light settings): from 53 s (bands at 6 k-points) to 77 s (bands at 9 k-points) on 32 vCPUs (AMD EPYC), summing to 6.4 min.", "BoltzTraP2, band interpolation and Boltzmann transport (16 atoms, 17 bands, 177 irreducible k-points): 10 s on 4 vCPUs (AMD EPYC).", "BoltzTraP2, band interpolation and search for valleys (16 atoms, 17 bands, 177 irreducible k-points): 2 s on 4 vCPUs (AMD EPYC).", "Together these used 4.1 vCPU-hours."]}}